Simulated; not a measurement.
{"formula": "C8H9N3", "space_group": "P2_1/c", "property": "Bader charges", "method": {"name": "r²SCAN+rVV10, with Bader's analysis of the density", "program": "our DFT code", "known_error": "In our tests on over 100 crystals, our DFT code's and VASP's mean charges of an element differed by 0.01 e in the median, and by about 0.3 e at most, in perchlorates, where our DFT code's match a calculation with all the electrons."}, "notes": ["Sites are numbered by element in the order of the structure's list, and are given only where an element's atoms differ by 0.05 e or more.", "A Bader charge is not an oxidation state: in a salt it's usually smaller, and in an alloy it also counts how the atoms share the space.", "Our own script averages the atoms' charges, and gives any maximum of the density on a bond between two like atoms of a non-metal or metalloid to those atoms.", "The remaining notes are on the crystal's structure and ground state.", "In a crystal of molecules, the gap in r²SCAN+rVV10 was typically 35 to 45% narrower than by G₀W₀ in our tests."], "structure": {"cell": {"a": 5.614, "b": 8.12, "c": 15.828, "beta": 103.38}, "sites": [["C", "4e", 0.0185, 0.1655, 0.4309], ["C", "4e", 0.1015, 0.5074, 0.8209], ["C", "4e", 0.1324, 0.5268, 0.233], ["C", "4e", 0.1745, 0.6582, 0.5038], ["C", "4e", 0.1796, 0.0605, 0.4027], ["C", "4e", 0.2142, 0.7038, 0.1216], ["C", "4e", 0.2437, 0.2401, 0.0799], ["C", "4e", 0.2915, 0.6343, 0.2043], ["H", "4e", 0.0926, 0.1443, 0.8212], ["H", "4e", 0.2206, 0.5913, 0.7966], ["H", "4e", 0.2036, 0.5784, 0.4522], ["H", "4e", 0.1944, 0.1642, 0.1301], ["H", "4e", 0.2856, 0.1353, 0.6049], ["H", "4e", 0.3604, 0.0341, 0.4421], ["H", "4e", 0.374, 0.0663, 0.8422], ["H", "4e", 0.4036, 0.1873, 0.0618], ["H", "4e", 0.4713, 0.6621, 0.2444], ["N", "4e", 0.0375, 0.2436, 0.0058], ["N", "4e", 0.1939, 0.0441, 0.8148], ["N", "4e", 0.3309, 0.6845, 0.5789]], "relaxed_in": "r²SCAN+rVV10", "starting_structure": "a measured one from the Crystallography Open Database"}, "values": {"mean_charges_e": {"C": 0.32, "H": 0.15, "N": -1.29}, "charges_of_unlike_sites_e": {"C1": 0.36, "C2": -0.04, "C3": 0.43, "C4": 1.06, "C5": 0.0, "C6": 0.41, "C7": 0.34, "C8": -0.04, "H1": 0.41, "H2": 0.05, "H3": 0.14, "H4": 0.06, "H5": 0.06, "H6": 0.06, "H7": 0.46, "H8": 0.05, "H9": 0.05, "N1": -1.35, "N2": -1.25, "N3": -1.27}, "mean_basin_volumes_Å3": {"C": 9.6, "H": 6.0, "N": 14.9}}, "ground_state": {"method": "r²SCAN+rVV10", "program": "our DFT code", "energy_above_hull_meV_per_atom": 157, "magnetic_order": "none"}, "notes_on_the_results": {"notes": ["The remaining notes are on the crystal's structure and ground state.", "Its volume ends 8% smaller and its cell's b ends 8% shorter than in the measured structure from which it began. The calculation leaves out thermal and zero-point expansion."]}, "run_times": {"this_property": ["Our DFT code, r²SCAN+rVV10 single point with Bader charges (80 atoms, 60 k-points): 25 s on 16 vCPUs (AMD EPYC)."]}}